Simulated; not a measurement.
{"formula": "La2PtO2", "space_group": "I4/mmm", "property": "refractive index and optical absorption", "method": {"name": "r²SCAN by independent particles, moved to HSE06's gap, without excitons, local fields, phonons or spin–orbit coupling", "program": "dft", "known_error": "In our tests on 54 crystals with direct gaps over 1.2 eV, it missed the refractive index measured below the gap by 3% on average, while Abbe numbers were about a quarter too high, and absorption near the edge was often only half the measured."}, "notes": ["If p, d or f levels of Pt form a band edge, spin–orbit coupling mixes them, which can shrink the spread between polarisations. r²SCAN misplaces the f levels of La, so the transitions from or to them are unreliable.", "The onsets share the error of HSE06's gap. We have no test on such crystals, and in our tests on nine compounds of Pd, Pt or Ir without moments, none an oxide, fluoride or chloride, HSE06 missed the measured gap by 0.3 eV on average, either way.", "Coordinates of k are in the reciprocal axes of the conventional cell.", "The remaining notes are on the crystal's structure and ground state.", "In our tests on compounds of Rh, Ir, Pd, Pt or Au with oxygen or a halogen, the gap in r²SCAN was typically 30 to 50% narrower than HSE06's, which may itself be too wide.", "With spin–orbit coupling a gap in r²SCAN is usually too narrow, so it needn't be nearer the real one than the gap without."], "caution": "Some of these results are doubtful; see the notes after them.", "values": {"refractive_index_at_long_wavelengths": 3.31, "electronic_permittivity": 11.1, "refractive_index_at_589_nm": 2.47, "refractive_index_at_589_nm_by_polarisation": {"across c": 2.06, "along c": 3.29}, "birefringence_at_long_wavelengths": 0.724, "birefringence_at_589_nm": 1.231, "abbe_number": null, "onset_of_direct_absorption_at_1_per_μm_eV": 1.43, "onset_above_band_gap_eV": 0.05, "onset_of_direct_absorption_at_10_per_μm_eV": 1.58, "direct_absorption_at_589_nm_per_μm": 38, "efficiency_of_an_ideal_solar_cell_0.5_μm_thick_by_direct_absorption_percent": 31.5}, "structure": {"cell": {"a": 3.958, "c": 12.81}, "sites": [["La", "4e", 0, 0, 0.3496], ["Pt", "2a", 0, 0, 0], ["O", "4d", 0, 0.5, 0.25]], "relaxed_in": "r²SCAN", "starting_structure": "a calculated one from the Alexandria database"}, "ground_state": {"method": "r²SCAN", "program": "dft", "energy_above_hull_meV_per_atom": 94, "magnetic_order": "none"}, "notes_on_the_results": {"notes": ["Every transition is moved up by 0.04 eV, which makes the least direct gap 1.42 eV, as in HSE06. The band gap in HSE06 is 1.39 eV, and without phonons nothing is absorbed between the two.", "The transition across r²SCAN's least direct gap, at the zone-boundary point k = (0.5, 0.5, 0), is allowed: its Kane energy 2|p|²/m is 1.92 eV, as a mean over polarisations (2.9 across c and 0.00 along c). Another strong transition lies only 0.10 eV higher, and isn't counted.", "Some polarisation reaches 1 per μm at 1.42 eV, and at 2.37 eV all of them do, a spread of 0.94 eV. By axis, it is first reached at 1.42 eV across c and 2.37 eV along c.", "Up to 8 eV, the mean ε₂, smoothed by 0.1 eV, has 5 peaks, of which the lowest in energy and the most prominent are 21 at 1.8 eV, 10 at 3.5 eV, 8.3 at 4.7 eV and 4.7 at 6.3 eV.", "Light of 589 nm lies above the direct gap, so the index there is the real part of a complex one, which we haven't tested and which can change fast with the wavelength. The mean index doesn't rise from 656 nm to 486, where it is 3.15 and 2.88, so it has no Abbe number.", "The mean indices, the absorption, its onsets and the efficiency are from n and k averaged over the three principal polarisations, whose permittivities are the eigenvalues of the complex tensor. The electronic permittivity is the mean of those eigenvalues in the static limit, and so needn't be the mean index squared. At 589 nm the three polarisations have indices of 2.06, 2.06 and 3.29, and coefficients 4πk/λ of 57, 57 and 0.08 per μm. Where the polarisations differ much, a real film or powder can be far from their mean, depending on its grains' size and orientation. Strong transitions at lower photon energies push at least one polarisation's ε₁ near or below zero there. Local fields and those transitions' lifetimes would move and weaken that resonance, so the values at this wavelength are only rough.", "Sunlight (AM1.5G) offers 33.4 mA/cm² above the band gap of 1.39 eV, of which a film 500 nm thick on a mirror, with no reflection at its front, absorbs 31.4. With only the radiative loss of a perfect absorber with that gap, a film's efficiency would be 31.5%.", "Spin–orbit coupling, which is left out, narrows the least direct gap by 0.18 eV, and may move the onsets by as much."]}, "run_times": {"this_property": ["HSE06 single point with band energies (5 atoms, 147 k-points, bands at 4 k-points): 14 s on 16 vCPUs (AMD EPYC).", "r²SCAN single point with independent-particle optics (5 atoms, 147 k-points, 76 bands, k·p interpolation between the k-points): 26 s on 4 vCPUs (AMD EPYC).", "r²SCAN single point with independent-particle optics (5 atoms, 147 k-points, 1 k-point for the optics, 37 empty bands): 7 s on 4 vCPUs (AMD EPYC).", "Together these used 5.9 vCPU-minutes."]}}